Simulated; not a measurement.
{"formula": "Rb2ZrBr8", "space_group": "C2/m", "property": "relaxed structure and formation energy", "method": {"name": "r²SCAN+rVV10", "program": "dft", "known_error": "On layered crystals in our tests, it missed measured formation enthalpies by 0.08 eV per atom and volumes by 1.9% on average. Its competing phases and elements may have used any of our builds. Put on one zero, their energies agreed within 0.13 meV per atom in nine of ten, but about one magnetic run in fifty ended in another state."}, "notes": ["A learned potential took the relaxation's first steps, and DFT finished it. No distortion of lower symmetry was looked for, except any that an order of spins or orbitals brings, so the crystal may be unstable against one.", "The hull is built from a list of measured and predicted phases of these elements, in the same method. Most of those were relaxed by a learned potential and then loosely by DFT, which in a few left the potential's cell as it was.", "In our tests the cohesive energies of 22 transition metals missed by 0.4 eV per atom on average, and a compound carries its elements' errors in proportion.", "A label such as Br1 counts that element's sites, in the structure's order.", "The formation energy is relative to bcc Rb, ω-Zr (lower in r²SCAN+rVV10 than its usual form) and solid Br₂.", "Our list of phases has no other structure of this formula, so none was compared.", "The gap of a halide in r²SCAN+rVV10 is typically 25 to 35% too narrow, by our tests."], "structure": {"cell": {"a": 11.381, "b": 10.979, "c": 8.141, "beta": 121.73}, "sites": [["Rb", "4i", 0.205, 0, 0.6173], ["Zr", "2a", 0, 0, 0], ["Br", "4i", 0.2703, 0, 0.261], ["Br", "4i", 0.4377, 0, 0.0827], ["Br", "8j", 0.032, 0.1671, 0.7948]], "relaxed_in": "r²SCAN+rVV10", "before_relaxation": {"source": "a calculated one from the Alexandria database", "space_group": "C2/m", "cell": {"a": 12.011, "b": 11.806, "c": 8.093, "beta": 118.26}, "sites": [["Rb", "4i", 0.2056, 0, 0.6187], ["Zr", "2a", 0, 0, 0], ["Br", "4i", 0.2511, 0, 0.2283], ["Br", "4i", 0.4318, 0, 0.0738], ["Br", "8j", 0.0226, 0.1571, 0.7838]]}}, "values": {"formation_energy_eV_per_atom": -1.432, "energy_above_hull_meV_per_atom": 91, "cohesive_energy_eV_per_atom": 3.2, "band_gap_eV": 2.11, "gap_is_direct": false, "least_direct_gap_eV": 2.16, "density_g_per_cm3": 3.46, "volume_Å3_per_atom": 39.33, "magnetic_order": "none", "dimensions_of_bonding": 2, "is_polar": false, "nearest_neighbours_Å": {"Br–Br": 2.41, "Zr–Br": 2.63, "Rb–Br": 3.29}, "neighbours": {"Rb": "7 Br at 3.29 to 3.52 Å", "Zr": "6 Br (4 at 2.63 and 2 at 2.67 Å) [ZrBr₆ octahedron]", "Br1": "1 Zr at 2.67 Å, 1 Br at 2.94 Å (Zr–Br–Br 112°) and 1 Rb at 3.35 Å", "Br2": "2 Br at 2.41 and 2.94 Å (177° apart) and 2 Rb at 3.29 and 3.47 Å", "Br3": "1 Zr at 2.63 Å and 2 Rb at 3.51 and 3.52 Å"}, "lowest_mixture_of_other_formulas": [{"formula": "Rb2ZrBr6", "space_group": "Fm-3m", "share_of_atoms": 0.818, "formation_energy_eV_per_atom": -1.861, "structure_is_by_analogy": true}, {"formula": "Br2", "share_of_atoms": 0.182}], "energy_above_that_mixture_meV_per_atom": 91}, "notes_on_the_results": {"notes": ["The strongest bonds, judged by their lengths, form layers, and the shortest contact between those is Br–Br at 3.76 Å.", "No moments survive from a start with parallel spins.", "The band gap is indirect, from the zone-boundary point k = (0, 1, 0) to the zone-boundary point k = (0.5, 0.5, −0.5). The least direct gap lies at a point near k = (0.5, 0, 0.07). Here k is in the reciprocal axes of the conventional cell."]}, "run_times": {"relaxation_and_ground_state": ["The learned potential PET-MAD, first guess at the structure, which DFT may not use (11 atoms): 17 s on 4 vCPUs (Intel Xeon).", "r²SCAN+rVV10 single point (11 atoms, 24 k-points, spin-polarised): 16 s on 4 vCPUs (Intel Xeon).", "r²SCAN+rVV10 relaxation, 3 runs (11 atoms): from 5 s (24 k-points, 2 steps) to 26 s (24 k-points, 9 steps) on 16 vCPUs (Intel Xeon), summing to 45 s.", "r²SCAN+rVV10 single point with band energies, 2 runs (11 atoms, 24 k-points): 5 s (bands at 69 k-points) and 8 s (bands at 47 k-points) on 16 vCPUs.", "r²SCAN+rVV10 single point with band energies, 2 runs (11 atoms, 24 k-points, bands at 17 k-points): 13 to 14 s each on 4 vCPUs (Intel Xeon).", "Together these used 19 vCPU-minutes."]}}